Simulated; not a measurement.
{"property": "capture of carriers at a defect's level", "host": "bixbyite In₂O₃", "formula": "In2O3", "space_group": "Ia-3", "defect": "Ir on a site of In", "symbol": "Ir_In", "level": "(+1/0)", "lies_on": "site 1 of In's 2 kinds (6 O at a mean 2.18 Å in the crystal)", "series": ["Capture at the levels of Ir_In in bixbyite In₂O₃", "Capture at the (+1/0) level of Ir_In in bixbyite In₂O₃, alone and with a neighbouring defect", "Capture at the (+1/0) level of defects on a site of In in bixbyite In₂O₃", "Capture at the (+1/0) level of Ir on a cation's site, in several hosts"], "method": "Every value is calculated by DFT, and not measured, in our plane-wave PAW DFT code. Each is under its method's name: the screened hybrid HSE06; DD-r²SCAN, which is r²SCAN with a share of 1/ε∞ = 0.232 of unscreened exact exchange; the middle-range hybrid HISS; or plain r²SCAN, whose gap is too narrow. The cell has 160 sites, on r²SCAN's lattice, with one mean-value k-point and smooth cutoffs centred on 510 eV (HSE06 and HISS) and 570 eV (DD-r²SCAN and r²SCAN). Each charge's start came from a search of many sites, shapes and spins in r²SCAN and HSE06. HSE06 relaxed those starts. To find two states that a downhill path joins, one charge's structure is then given the other charge and relaxed. Each method relaxed both states at those spins, and followed each along the line through the minima, with closed shells kept unpolarised. Lower electronic states were searched for at both minima's structures, and not at the other points. The points take a looser SCF tolerance than the default, which moved a test's energy by under 0.2 meV. Where the carrier leaves its orbital on the defect, the difference of the two curves is extended as a straight line. Levels have Kumagai and Oba's correction (Phys. Rev. B 89, 195205), and count from that method's own band edges. The ions beyond the cell are added, as a second vibration that a point charge displaces, to the relaxation energies, Huang–Rhys factors, light, barriers and cross-sections. Cross-sections follow Alkauskas, Yan and Van de Walle (Phys. Rev. B 90, 075202), on each method's anharmonic curves. All take HSE06's electron–phonon coupling with the bands within 26 meV of the edge, uncorrected for the cell's charge, and a point charge's Sommerfeld factor at HSE06's harmonic mean mass. That analysis is by our own code. There is no spin–orbit coupling, dispersion term, vibrational entropy or narrowing of the gap by vibrations.", "lab_check": {"result": "This kind missed most of the marks that were set before it was compared with measurements. Only its levels passed. The figures are HSE06's, mostly for Si, Ge and GaN, and no gate oxide or silicon nitride was checked.", "levels": "Passed in HSE06 and DD-r²SCAN, and missed in the other two. 55 of 57 were found, and missed by 0.13 eV on average (10% of the gap), and by up to 0.67. DD-r²SCAN's missed by 0.13, HISS's by 0.18 and r²SCAN's by 0.28. Differences within a host missed by 0.14 eV, which is 90% of their mean size, though those over 0.2 eV had the right sign in 93% of pairs. The only three in oxides (Ga₂O₃ and ZnO) were all about 0.4 eV too shallow (34 to 71% of their depth). HSE06's gaps of GaN and AlN are 8% too narrow, and the other hybrids' 5 to 16% too wide. Oxides' gaps may be further off.", "relaxation_energies": "Missed. 20 were too large by 0.17 eV on average (53% of the measured mean), as an offset and not a factor, and the other hybrids' were larger still. In GaN about 0.07 eV of that comes from how the measured ones are defined. Changes within a host were good to 28%, and those over 0.1 eV had the right sign in 96% of pairs. Ten phonon energies were 37% too low, largely as they leave out the ions beyond the cell.", "light": "Missed. All 16 energies were too low, by 0.45 eV on average (17%; DD-r²SCAN's missed by 12% and HISS's by 11%) and by up to 1.3 in ZnO, though changes over 0.2 eV within a host all had the right sign. Ten widths in GaN were within 11% on average, but their order was unreliable.", "cross_sections": "Missed badly. 30 of 44 got a value. The 16 that release under three times their relaxation energy were off by a median factor of 10, and by up to 10⁵. The other 14 were off by a median factor of about 6,000, and by up to 10¹⁰ or more, nearly all too low, as were all 7 at attractive centres.", "barriers": "Missed. The cross-sections' own had a value for only 11, which missed by 0.02 eV on average, or as much as their size. Of the 16 classical barriers on the curves, 8 were under 0.1 eV, and the rest were 0.12 to 2.3 eV. So a high barrier or a small cross-section here doesn't show that the real capture is slow."}, "known_error": "A random sample, of 69 levels of 25 defects, was repeated in HSE06 in a cell about twice as large, at one k-point. In gaps over 2 eV the levels moved by 0.3% of the gap on average, the relaxation energies by 1.5% of their mean and the barriers by 5% of theirs. In narrower gaps those were 1.3%, 7% and 27%, the last mostly in a few cases. Cross-sections typically moved under twofold, but at worst by over 10⁵ (in Ge). By the later, fuller set of those repeats, about one in nine distances between the minima, and one in seven Huang–Rhys factors, moved by 10% or more. Searching 26 crossings in all coordinates changed their barriers by about 20% of their mean, and lowered 5 by over 0.1 eV. In a small cell, VASP's HSE06 repeated 172 sums of the two relaxation energies to 0.3% of their mean in the wider gaps, and to 0.5% in the narrower. In one more it ended in another electronic state, and was 55% higher. A barrier that rests on an extended curve is rough. Searching 47 defects again, with three times the random moves, found a state that was over 0.1 eV lower at 5 of their 154 stable charges (3%), all in oxides.", "definitions": "Q is the mass-weighted distance along the straight line from the higher charge's minimum (x = 0) to the lower's (x = 1). A charge's relaxation energy is its energy at the other's structure above its own minimum. Its phonon energy is from the cell's curvature along Q about that minimum, and its Huang–Rhys factor counts the phonons in its relaxation. A barrier on the curves is the least classical energy at which the two states meet, with the carrier at its band's edge. Tunnelling or a crossing off the line can make a real activation energy far lower, and a repulsive centre's field adds to it. Marcus's is (released − λ)²/4λ, for the mean relaxation energy λ, where the two are within twofold. A capture is inverted if it releases more than the final charge's relaxation energy. Light's energies are vertical ones, between the level and that band's edge. They're given where they lie in the gap and both charges keep the carrier on the defect, and don't show that it glows. A width is at half height, for a Gaussian. It takes one vibration along the line for all those in the cell, and so is narrower than they would give wherever soft and stiff ones both take part. A cross-section is for direct capture by many phonons alone, into one final structure, and is the coefficient over √(3kT/m), with the density-of-states mass. It leaves out capture through excited or hydrogen-like states, other vibrations, Auger capture and light, so a real one can be far larger. The carrier is taken to be in its band, though many oxides trap holes by themselves. A host's atom between the sites, with an empty site beside it, has sometimes just swung aside by about 1 Å, with its bonds whole. A small v is a vacancy.", "notes_with_values_in_HSE06_unless_they_name_another_method": ["In this host HSE06 traps a hole with no defect, about 0.12 eV from its band's edge. So a defect binds one only by as much as its level is deeper than that.", "Some of these results are doubtful; see the notes after them."], "band_gap_eV": {"HSE06": 2.6, "DD-r²SCAN": 3.52, "HISS": 3.55, "r²SCAN": 1.67}, "level_above_valence_band_eV": {"HSE06": 2.14, "DD-r²SCAN": 2.6, "HISS": 2.56, "r²SCAN": 1.56}, "distance_between_the_minima_u½Å": {"HSE06": 1.37, "DD-r²SCAN": 1.38, "HISS": 1.4, "r²SCAN": 1.31}, "longest_move_of_an_atom_Å": {"HSE06": 0.09, "DD-r²SCAN": 0.1, "HISS": 0.1, "r²SCAN": 0.09}, "part_of_each_relaxation_energy_from_ions_beyond_the_cell_eV": 0.22, "states": [{"charge": 1, "net_spin_μB": 1, "structure_in_HSE06": "One Ir lies on a 6-fold site of In, with 6 O at 2.00 to 2.06 Å.", "relaxation_energy_eV": {"HSE06": 0.7, "DD-r²SCAN": 0.74, "HISS": 0.8, "r²SCAN": 0.6}, "phonon_energy_meV": {"HSE06": 48, "DD-r²SCAN": 50, "HISS": 51, "r²SCAN": 45}, "Huang_Rhys_factor": {"HSE06": 13.0, "DD-r²SCAN": 14.0, "HISS": 14.0, "r²SCAN": 12.0}}, {"charge": 0, "net_spin_μB": 0, "structure_in_HSE06": "One Ir lies on a 6-fold site of In, with 6 O at 2.08 Å.", "relaxation_energy_eV": {"HSE06": 0.71, "DD-r²SCAN": 0.76, "HISS": 0.81, "r²SCAN": 0.59}, "phonon_energy_meV": {"HSE06": 46, "DD-r²SCAN": 48, "HISS": 50, "r²SCAN": 44}, "Huang_Rhys_factor": {"HSE06": 14.0, "DD-r²SCAN": 14.0, "HISS": 15.0, "r²SCAN": 12.0}}], "electron_capture": {"reaction": "Ir_In(+1) + e⁻ → Ir_In(0)", "centre": "attractive", "energy_released_eV": {"HSE06": 0.47, "DD-r²SCAN": 0.92, "HISS": 0.98, "r²SCAN": 0.11}, "barrier_on_the_curves_eV": {"HSE06": 0.02, "DD-r²SCAN": 0.01, "HISS": 0.01}, "Marcus's_barrier_eV": {"HSE06": 0.02, "DD-r²SCAN": 0.01, "HISS": 0.01, "r²SCAN": 0.1}, "emitted_light_eV": {"DD-r²SCAN": 0.16, "HISS": 0.17}, "absorbed_light_that_frees_the_carrier_eV": {"HSE06": 1.17, "DD-r²SCAN": 1.66, "HISS": 1.79, "r²SCAN": 0.72}, "no_cross_section": "No usable electron–phonon coupling was obtained."}, "hole_capture": {"reaction": "Ir_In(0) + h⁺ → Ir_In(+1)", "centre": "neutral", "energy_released_eV": {"HSE06": 2.14, "DD-r²SCAN": 2.6, "HISS": 2.56, "r²SCAN": 1.56}, "barrier_rests_on_an_extended_curve_in": "HSE06, DD-r²SCAN, HISS and r²SCAN", "Marcus's_barrier_eV": {"HSE06": 0.73, "DD-r²SCAN": 1.15, "HISS": 0.95, "r²SCAN": 0.38}, "emitted_light_eV": {"HSE06": 1.43, "DD-r²SCAN": 1.86, "HISS": 1.76, "r²SCAN": 0.95}, "absorbed_light_that_frees_the_carrier_eV": {"DD-r²SCAN": 3.36, "HISS": 3.37}, "doubts_on_the_cross_section": "In HSE06 the capture releases over three times its relaxation energy, where one vibration gives far too little, and other routes usually take over.", "direct_multiphonon_cross_section_at_300_K_cm²": {"HSE06": 2.9e-22, "DD-r²SCAN": "under 1e-24", "HISS": 5.2e-24, "r²SCAN": 1.6e-19}, "in_HSE06": {"coupling_eV_per_u½Å": 0.0043, "coupling_taken_at": "Ir_In(+1)", "Sommerfeld_factor_at_300_K": 1.0, "coefficient_at_300_K_cm³_per_s": 1.5e-15, "cross_section_cm²": {"150 K": 6.1e-23, "450 K": 2.1e-21}, "its_activation_energy_near_300_K_eV": 0.1}}, "agreement_between_methods": {"the_level_lies": {"in the gap's upper half": "HSE06, DD-r²SCAN, HISS and r²SCAN"}, "the_lower_barrier_on_the_curves_is": {"the electron's": "HSE06, DD-r²SCAN, HISS and r²SCAN"}, "the_electron's_capture_is": {"not inverted": "HSE06 and r²SCAN", "inverted": "DD-r²SCAN and HISS"}, "the_hole's_capture_is": {"inverted": "HSE06, DD-r²SCAN, HISS and r²SCAN"}, "range_of_λ_among_the_hybrids_as_percent_of_its_mean": 14}, "atoms_in_HSE06": {"orbital_that_takes_the_carrier": "By Löwdin's projections at x = 0.5 and one k-point, which can make like atoms differ, it has 73% on Ir1 (mostly d), and 1% on the half of the atoms that is furthest from the defect.", "bonds_and_near_distances_that_change_most_Å_from_+1_to_0": ["O1–Ir1 2.003 → 2.083", "O2–Ir1 2.003 → 2.083", "In1–O1 2.290 → 2.214", "O2–In2 2.290 → 2.214", "O3–In2 2.288 → 2.213", "In1–O4 2.288 → 2.213"], "columns": "atom | place at x = 0, in Å from the defect's middle | move to x = 1, in Å | moments at x = 0 and 1, in μB | Bader charges likewise", "nearest_atoms": ["Ir1 | 0.00 0.00 0.00 | 0.00 0.00 0.00 | 0.73 0.00 | 1.85 1.47", "O1 | -1.24 0.86 -1.32 | -0.06 0.07 -0.02 | 0.06 0.00 | -1.20 -1.22", "O2 | 1.24 -0.86 1.32 | 0.06 -0.07 0.02 | 0.06 0.00 | -1.20 -1.22", "O3 | 0.86 -1.28 -1.29 | 0.06 -0.06 -0.01 | 0.04 0.00 | -1.20 -1.22", "O4 | -0.86 1.28 1.29 | -0.06 0.06 0.01 | 0.04 0.00 | -1.20 -1.22", "O5 | 1.33 1.29 -0.90 | 0.01 0.01 -0.02 | -0.01 0.00 | -1.20 -1.22", "O6 | -1.33 -1.29 0.90 | -0.01 -0.01 0.02 | -0.01 0.00 | -1.20 -1.22", "In1 | -2.54 2.18 0.02 | 0.02 -0.01 0.00 | 0.01 0.00 | 1.97 1.96", "In2 | 2.54 -2.18 -0.02 | -0.02 0.01 0.00 | 0.01 0.00 | 1.97 1.96"]}, "curves_in_HSE06": {"columns": "x | Q in u½Å | the cell's energy in eV above its own minimum, of Ir_In(+1) | of Ir_In(0). Brackets mark a point that the curve leaves out, as one charge's electrons are changing their state there or before it, and a dash one that wasn't obtained.", "points": ["-2.17 | -2.96 | 2.609 | –", "-1.61 | -2.20 | 1.409 | (2.876)", "-1.07 | -1.46 | 0.608 | (1.959)", "-0.53 | -0.72 | 0.144 | 1.121", "0.00 | 0.00 | 0.000 | 0.484", "0.25 | 0.34 | 0.032 | 0.272", "0.50 | 0.68 | 0.126 | 0.121", "0.75 | 1.02 | 0.281 | 0.030", "1.00 | 1.37 | (0.478) | 0.000", "1.54 | 2.10 | (1.040) | 0.139", "2.12 | 2.90 | – | 0.598", "2.72 | 3.71 | – | 1.398", "3.35 | 4.58 | – | 2.598"]}, "host_crystal": {"primitive_cell_Å": ["5.0785 5.0785 5.0785", "5.0785 -5.0785 -5.0785", "-5.0785 5.0785 -5.0785"], "supercell_matrix": [[-1, 1, 0], [-1, -1, -2], [-1, -2, -1]], "nearest_image_Å": 14.4, "means_over_directions_in_r²SCAN": {"optical_permittivity": 4.31, "static_permittivity": 10.5, "mean_longitudinal_optical_phonon_meV": 70}, "masses_of_one_band_and_valley_in_HSE06": {"electron": {"density_of_states": 0.22, "harmonic_mean": 0.22}, "hole": {"density_of_states": 5.0, "harmonic_mean": 4.4}}}, "notes_on_the_results": {"notes_with_values_in_HSE06_unless_they_name_another_method": ["In HSE06, DD-r²SCAN, HISS and r²SCAN the carrier changes its orbital on the defect between the minima. The curves keep to one orbital, so barriers beyond that change are less sure."]}, "run_times": ["HSE06 relaxation and search for lower electronic states in our DFT code, 3 runs (160 atoms): 23 to 63 s each on one H100.", "HSE06 in our DFT code: both charges' relaxations, the points of both curves, and the searches for lower electronic states (160 atoms): 312 s on one H100.", "HSE06 relaxation of the perfect supercell, and band edges in the primitive cell, in our DFT code (160 atoms): 18 s on one H200.", "HSE06 electron–phonon couplings with the band edges in our DFT code (160 atoms): 267 s on one H100.", "DD-r²SCAN in our DFT code: both charges' relaxations, the points of both curves, and the searches for lower electronic states (160 atoms): 473 s on one H100.", "DD-r²SCAN relaxation of the perfect supercell, and band edges in the primitive cell, in our DFT code (160 atoms): 16 s on one H100.", "HISS in our DFT code: both charges' relaxations, the points of both curves, and the searches for lower electronic states (160 atoms): 402 s on one H100.", "HISS relaxation of the perfect supercell, and band edges in the primitive cell, in our DFT code (160 atoms): 38 s on one H200.", "r²SCAN in our DFT code: both charges' relaxations, the points of both curves, and the searches for lower electronic states (160 atoms): 1,582 s on 32 vCPUs (AMD EPYC 9755).", "r²SCAN relaxation of the perfect supercell, and band edges in the primitive cell, in our DFT code (160 atoms): 84 s on 32 vCPUs (Intel Xeon)."]}